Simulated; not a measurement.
{"formula": "RbAuUSe2S", "space_group": "C2/m", "property": "a calculation that gave no result", "of": {"calculation": "the analysis of the band edges"}, "method": {"name": "the analysis of the band edges, for the crystal as relaxed in r²SCAN+rVV10", "program": "dft"}, "notes": ["The remaining notes are on the crystal's structure and ground state.", "A partly filled 5f shell has several states in r²SCAN, and a calculation can end in one that is up to 0.1 eV per atom above the lowest, with another gap and another ranking of the magnetic orders.", "The ground state's moments on uranium are the spins alone, without the orbital moments that spin–orbit coupling brings. The real moments on uranium, and their order, may be quite different, or they may vanish.", "r²SCAN puts the filled 5f levels of uranium too high and the empty ones too low, so the real gap may be much wider than r²SCAN's.", "With spin–orbit coupling a gap in r²SCAN+rVV10 is usually too narrow, so it needn't be nearer the real one than the gap without.", "r²SCAN+rVV10 can choose the wrong magnetic order, or give one to a crystal that really has none."], "caution": "The crystal's structure or ground state is in some doubt; see the notes after the results.", "structure": {"cell": {"a": 14.837, "b": 4.139, "c": 10.683, "beta": 90.75}, "sites": [["Rb", "4i", 0.2495, 0, 0.2671], ["Au", "4i", 0.4535, 0, 0.75], ["U", "2a", 0, 0, 0], ["U", "2c", 0, 0, 0.5], ["Se", "4i", 0.0689, 0, 0.7504], ["Se", "4i", 0.368, 0, 0.9537], ["S", "4i", 0.3818, 0, 0.542]], "relaxed_in": "r²SCAN+rVV10", "starting_structure": "a calculated one from the Open Quantum Materials Database"}, "ground_state": {"method": "r²SCAN+rVV10", "program": "dft", "energy_above_hull_meV_per_atom": 6, "magnetic_order": "antiferromagnetic"}, "notes_on_the_results": {"notes": ["The DFT code has no result, since this run didn't finish.", "The remaining notes are on the crystal's structure and ground state.", "In its magnetic order, a distortion shifts atoms by up to 0.02 Å, which is averaged out in the structure that is given.", "The ground state's band edges weren't searched for again with spin–orbit coupling, so its gap with that may be too wide."]}, "run_times": {"this_calculation": ["r²SCAN+rVV10 single point with density of states, with its SCF unconverged (48 atoms, 36 k-points, 175-point k-mesh for the density of states, spin-polarised): 54 min on 16 vCPUs (Intel Xeon).", "r²SCAN+rVV10 single point with density of states, with its SCF unconverged, 2 runs (48 atoms, 96 k-points, 175-point k-mesh for the density of states, spin-polarised): 70 min to 3.7 h each on 32 vCPUs.", "r²SCAN+rVV10 single point with density of states (48 atoms, 36 k-points, 175-point k-mesh for the density of states, spin-polarised): 64 min on 32 vCPUs (AMD EPYC).", "r²SCAN+rVV10 single point with density of states, out of memory (48 atoms, 96 k-points, 175-point k-mesh for the density of states, spin-polarised): 3 s on 32 vCPUs (Intel Xeon).", "Together these used 206 vCPU-hours."]}}